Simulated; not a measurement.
{"formula": "Mg8Au2Sn", "space_group": "Cm", "property": "orbital make-up of the electronic states", "method": {"name": "r²SCAN, with Löwdin's projections of the states", "program": "our DFT code", "known_error": "In our tests on 61 crystals, our DFT code and VASP agreed within 0.05 eV on a centre and 1 point on a share nine times in ten, but another choice of orbitals often changes a share by 10 to 60% of itself, and typically moves a centre by 0.1 eV, or by 0.3 for an early metal's d and 0.7 for a metal's p."}, "notes": ["Our DFT code projects the states on free atoms' orbitals, made orthogonal by Löwdin's method, and our own script averages over energy, so counts and shares are approximate.", "A shell's centre is the mean energy of the middle 80% of its filled states, over all its element's atoms, and its marks are the means around their 10% and 90% points. Its count includes its share of the bonds, so a formally empty shell has one too.", "Energies are from the Fermi level, and states are counted down to −12 eV, or −17 for Sn 5s and Sn 5p. A shell may have gaps between its marks, so its centre is a mean and needn't be a level. Weight in a distant band can pull a mark far out, and the centre too.", "Densities of states are of both spins, and are converged to about 5%, except beside narrow peaks and in dips. Those at the Fermi level are averaged over about 0.1 eV, so beside a steep edge they take in its tail.", "These states are calculated without spin–orbit coupling, which would split Au 5d and Sn 5p.", "The remaining notes are on the crystal's structure and ground state.", "The crystal's structure is within 0.1 Å of space group Imm2."], "caution": "Some of these results are doubtful; see the notes after them.", "structure": {"cell": {"a": 15.763, "b": 4.656, "c": 6.856, "beta": 115.48}, "sites": [["Mg", "2a", 0, 0, 0], ["Mg", "2a", 0.0425, 0, 0.5971], ["Mg", "2a", 0.2087, 0, 0.0834], ["Mg", "2a", 0.3732, 0, 0.9272], ["Mg", "2a", 0.4168, 0, 0.4111], ["Mg", "2a", 0.5921, 0, 0.2825], ["Mg", "2a", 0.7069, 0, 0.7947], ["Mg", "2a", 0.8281, 0, 0.5254], ["Au", "2a", 0.5445, 0, 0.8467], ["Au", "2a", 0.8679, 0, 0.1709], ["Sn", "2a", 0.2083, 0, 0.5037]], "relaxed_in": "r²SCAN", "starting_structure": "a calculated one from the Alexandria database"}, "values": {"filled_shells": {"Au 5d": {"electrons_per_atom": 9.8, "centre_eV": -5.24, "lower_mark_eV": -5.6, "upper_mark_eV": -4.7}, "Sn 5s": {"electrons_per_atom": 1.8, "centre_eV": -7.93, "lower_mark_eV": -9.2, "upper_mark_eV": -3.4}, "Sn 5p": {"electrons_per_atom": 4.5, "centre_eV": -2.95, "lower_mark_eV": -5.2, "upper_mark_eV": -1.0}}, "states_at_the_fermi_level_per_eV_per_atom": 0.3, "mean_states_per_eV_per_atom_in_ranges_from_the_fermi_level": {"−1.5 to 0 eV": 0.31, "−0.3 to 0 eV": 0.31, "0 to 0.3 eV": 0.28, "0 to 1.5 eV": 0.32}, "shares_at_the_fermi_level_percent": {"Sn 5p": 11, "Au 5d": 2, "Sn 5s": 1, "the rest": 86}, "states_at_the_fermi_level_per_eV_per_atom_of_its_element": {"Au 5d": 0.03, "Sn 5s": 0.034, "Sn 5p": 0.35}}, "ground_state": {"method": "r²SCAN", "program": "our DFT code", "energy_above_hull_meV_per_atom": 74, "magnetic_order": "none"}, "notes_on_the_results": {"notes": ["Within 1.5 eV of the Fermi level the density of states, per eV and atom and averaged over about 0.1 eV, is highest (0.37) at +0.40 eV. Within 1.5 eV of the Fermi level it is lowest (0.27) at −0.75 eV.", "The rest of the states lies in shells that aren't named, such as most elements' outer s, or in no orbital, as between the atoms. At the Fermi level it is so large that the named shells are a poor description. Most metals' empty p shells aren't projected on, so their neighbours' counts and shares take in part of that weight.", "The remaining notes are on the crystal's structure and ground state.", "The crystal's relaxation began in space group P1 with 11 atoms in the primitive cell, and ended within 0.03 Å of the higher symmetry of space group Cm."]}, "run_times": {"this_property": ["Our DFT code, r²SCAN single point with density of states (11 atoms, 240 k-points, 1,485-point k-mesh for the density of states): 2.1 min on 16 vCPUs (AMD EPYC)."]}}